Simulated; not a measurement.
{"formula": "Fr2TlScBr6", "space_group": "Fm-3m", "property": "band gap", "method": {"name": "HSE06, without phonons or spin–orbit coupling, but for the values that name the coupling", "program": "dft", "known_error": "In our tests on 150 semiconductors to which it gave 1 to 4 eV, HSE06 missed the measured gap by 0.3 eV on average, and was up to about 1 eV too narrow in ionic ones."}, "notes": ["The change that spin–orbit coupling makes to the gap is from HSE06 made self-consistent with it.", "In our tests on five halides of Tl or Pb, HSE06's gap with the coupling was 0.4 to 1.0 eV narrower than the measured one.", "The remaining notes are on the crystal's structure and ground state.", "Nearly all the compounds of Fr from which the hull is built are copies of like elements' compounds, so a missing competing phase is likelier than usual."], "structure": {"cell": {"a": 11.506}, "sites": [["Fr", "8c", 0.25, 0.25, 0.25], ["Tl", "4a", 0, 0, 0], ["Sc", "4b", 0.5, 0.5, 0.5], ["Br", "24e", 0.2709, 0, 0]], "relaxed_in": "r²SCAN+rVV10", "starting_structure": "a guess, made by putting other elements into another crystal's structure, with its cell estimated from like compounds, by learned potentials and a fit to DFT's volumes"}, "values": {"band_gap_eV": 3.96, "gap_type": "direct", "valence_top_at": "L", "conduction_bottom_at": "L", "least_direct_gap_eV": 3.96, "band_gap_with_spin_orbit_eV": 3.83, "least_direct_gap_with_spin_orbit_eV": 3.83}, "ground_state": {"method": "r²SCAN+rVV10", "program": "dft", "energy_above_hull_meV_per_atom": 22, "band_gap_eV": 3.19, "band_gap_with_spin_orbit_eV": 3.11, "magnetic_order": "none"}, "run_times": {"this_property": ["HSE06 single point with band energies (10 atoms, 16 k-points, bands at 3 k-points): 13 s on 16 vCPUs (Intel Xeon).", "HSE06 single point (10 atoms, 2×2×2 k-mesh): 7 s on 16 vCPUs (Intel Xeon).", "HSE06+SOC single point (10 atoms, 2×2×2 k-mesh): 66 s on 32 vCPUs (Intel Xeon).", "Together these used 41 vCPU-minutes."]}}